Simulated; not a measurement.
{"formula": "TlSrVO4", "space_group": "P2_12_12_1", "property": "Pockels effect", "method": {"name": "r²SCAN perturbation theory for χ⁽²⁾, the Raman tensors, the Born charges and the vibrations at Γ, in a clamped cell at 0 K and at low optical frequency", "program": "The DFT code, with our own scripts for combining those by Veithen, Gonze and Ghosez's formula", "known_error": "In our tests on ten bulk crystals with gaps over 1.5 eV in r²SCAN, a main entry was typically 16% from the measured one and 0.6 to 1.3 times it, but three or four times off against films of AlN and GaN, and other entries were rougher."}, "notes": ["r is in Voigt's notation, with x, y and z along a, b and c. Symmetry gives the entries that aren't listed, and all change sign in the inverted crystal.", "Each largest value is over all polarisations of the light and directions of the field. The field's sense, which isn't given, is the one that makes r positive, and its parts' signs follow that.", "A field E changes the refractive index n by −n³rE/2.", "The tests that give the known error had no compound of Tl.", "The values leave out spin–orbit coupling.", "The remaining notes are on the crystal's structure and ground state.", "In our tests on thirteen oxides of pentavalent V, the gap in r²SCAN was from 13% narrower than the measured one to 30% wider, and more often wider."], "values": {"largest_r_pm_per_V": 0.36, "largest_n3r_pm_per_V": 3.07, "largest_n3r_over_the_permittivity_along_the_field_pm_per_V": 0.16, "of_the_largest_r": {"light_polarised": "at θ = 45° from z and φ = 90° from x", "field": "along a", "electrons_part_pm_per_V": 0.03, "ions_part_pm_per_V": 0.33, "clamped_permittivity_along_the_field": 18.8, "vibrations_that_give_most": [{"frequency_cm-1": 60, "part_pm_per_V": 0.38, "kinetic_energy": "86% on Tl"}, {"frequency_cm-1": 68, "part_pm_per_V": -0.29, "kinetic_energy": "56% on Tl, 19% on Sr and 17% on O"}, {"frequency_cm-1": 334, "part_pm_per_V": -0.18, "kinetic_energy": "90% on O"}]}, "of_the_largest_n3r_over_the_permittivity": {"light_polarised": "at θ = 46° from z and φ = 82° from x", "field": "at θ = 89° from z and φ = −165° from x", "refractive_index": 2.047, "r_pm_per_V": 0.35, "electrons_part_pm_per_V": 0.03, "ions_part_pm_per_V": 0.32, "clamped_permittivity_along_the_field": 18.3, "vibrations_that_give_most": [{"frequency_cm-1": 60, "part_pm_per_V": 0.37, "kinetic_energy": "86% on Tl"}, {"frequency_cm-1": 68, "part_pm_per_V": -0.27, "kinetic_energy": "56% on Tl, 19% on Sr and 17% on O"}]}, "r_pm_per_V": {"r41": -0.36, "r52": -0.21, "r63": 0.04}, "electrons_parts_pm_per_V": {"r41": -0.03, "r52": -0.03, "r63": -0.03}, "ions_parts_pm_per_V": {"r41": -0.33, "r52": -0.18, "r63": 0.07}, "refractive_indices_for_light_polarised": {"along a": 2.042, "along b": 2.081, "along c": 2.012}}, "structure": {"cell": {"a": 5.863, "b": 7.572, "c": 10.01}, "sites": [["Tl", "4a", 0.0211, 0.0857, 0.422], ["Sr", "4a", 0.0234, 0.2508, 0.7949], ["V", "4a", 0.0155, 0.5319, 0.418], ["O", "4a", -0.001, 0.4486, 0.5776], ["O", "4a", 0.069, 0.7517, 0.4357], ["O", "4a", 0.238, 0.9923, 0.1643], ["O", "4a", 0.2459, 0.4504, 0.3329]], "relaxed_in": "r²SCAN", "starting_structure": "a measured one from the Crystallography Open Database"}, "ground_state": {"method": "r²SCAN", "program": "dft", "energy_above_hull_meV_per_atom": 0, "magnetic_order": "none"}, "notes_on_the_results": {"notes": ["The electrons' response keeps r²SCAN's own gap, which is about 3.5 eV on its k-mesh, though a mesh can miss the band edges. The cell is clamped, as above its acoustic resonances, so the part that a piezoelectric strain adds is left out.", "An assumed error of 0.06 eV/Å² in the force constants could change the largest r by about 0.05 pm/V.", "The product n³r is largest for about the same light and field as r.", "An assumed error of 0.06 eV/Å² in the force constants could change the r in the largest n³r over the permittivity by about 0.05 pm/V."]}, "run_times": {"this_property": ["r²SCAN DFPT Raman tensors and χ⁽²⁾ with their ground state (28 atoms, 12 k-points, 36-point k-mesh for the density and further k-points of its own for the field's response): 4.2 min on 16 vCPUs (Intel Xeon).", "r²SCAN DFPT Γ-point phonons, permittivity and Born charges with their ground state (28 atoms, 24 k-points, further k-points of its own for the field's response): 96 s on 16 vCPUs (AMD EPYC).", "Together these used 93 vCPU-minutes."]}}